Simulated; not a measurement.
{"material": "amorphous SiO₂/largely crystalline HfO₂ with an oxide layer of 50% Dy and 50% Nd", "family": "dipole layers between amorphous silica and largely crystalline hafnia", "design": {"dopant": "Dy", "codopant": "Nd", "share": 50}, "added_cations_1e14_per_cm2": {"Dy": 3.63, "Nd": 3.63}, "method": "Learned potentials made this structure. NEP89 quenched the two films, and PET-MAD relaxed them, and then, with every mass set to 25 u, melted the middle of the stack at 5000 K, held it at 3200 K for 4.5 ps, cooled it to 1400 K in 9 ps and then to 100 K, and relaxed it. r²SCAN in our DFT code at 500 eV (PAW, Γ point, dipole correction) then relaxed it for up to 12 steps, towards 0.12 eV/Å. Atoms tagged 0 stayed where the potentials put them, and those tagged 2 moved as one body. The undoped stacks' and crystalline oxides' values were calculated beforehand in our DFT code, with the same PAW files. A threshold shift is the vacuum step of a blank, which is the same stack with a layer of HfO₂, less this stack's. The learned potential is poor for open 4f shells, so it melted Y in place of Dy, and only the DFT relaxation tells the two apart. There Dy is trivalent, with its 4f electrons held in the core, so their levels are left out of the gap. The learned potential is poor for open 4f shells, so it melted La in place of Nd, and only the DFT relaxation tells the two apart. There Nd is trivalent, with its 4f electrons held in the core, so their levels are left out of the gap.", "check_against_measurements": "This method missed its check: for six elements, differences between mean shifts were 0.32 V off, where 0.25 was allowed and predicting no change gives 0.44. That supports a large change's direction, and not its size. The other quantities are unchecked. Measured with Dy alone, in other stacks: about −0.25 V from a 1 nm cap, of which an unknown share reached the interface (Van Elshocht et al., Journal of Vacuum Science and Technology B 27, 209, 2009). No measured shift was compared for Nd.", "limits": "There is no silicon channel, gate metal or fixed charge, and the layer was put at the interface by hand. The potentials have no explicit long-range electrostatics. PET-MAD's energies favour large dipoles more than r²SCAN's do, so it probably exaggerates differences between layers. The slab's free faces can set its gap. The melt's height is fixed by an assumed volume for each oxide, which the added thickness mostly repeats.", "note": "This is one small glass. Its step scatters from glass to glass by 0.6 to 1.2 V, depending on the layer, so only the mean of many is a prediction. A state's shares are as our DFT code divides it among the atoms, and another division would give other shares.", "caution": "Some of these results are doubtful; see the notes after them.", "zero_of_the_shifts": "The blank only adds HfO₂ to HfO₂, which should shift nothing, yet its vacuum step lies 0.26 ± 0.05 V from that of the stack with no layer, for an unknown cause. So the zero of these shifts is unsure by about that much, and those from the blank were mostly more negative than the measured ones.", "threshold_shift_of_all_cells_V": {"mean": -0.592, "standard_error": 0.069, "cells": 128, "mean_from_the_stack_with_no_layer": -0.327}, "r2SCAN": {"vacuum_step_hafnia_less_silica_eV": -1.638, "slab_gap_eV": 4.01, "highest_filled_state_shares": {"O": 0.95, "Si": 0.01, "Hf": 0.02, "Nd": 0.02, "Dy": 0.0}, "lowest_empty_state_shares": {"O": 0.41, "Si": 0.0, "Hf": 0.58, "Nd": 0.0, "Dy": 0.0}, "threshold_shift_V": 0.176, "largest_force_left_eV_per_angstrom": 0.083, "dopants": {"Dy": {"effective_coordination_number": 5.84, "oxygen_bond_angstrom": 2.297, "share_of_its_oxygens_on_Si": 0.52, "share_of_its_oxygens_on_Hf": 0.52}, "Nd": {"effective_coordination_number": 5.52, "oxygen_bond_angstrom": 2.409, "share_of_its_oxygens_on_Si": 0.37, "share_of_its_oxygens_on_Hf": 0.63}}, "Si_O_Si_bridges": 41, "oxygens_on_one_Si": 14, "O_O_bonds": 0}, "structure_from_the_learned_potentials": {"cell_angstrom": [10.5, 10.5, 29.0], "elements": "O Si O O O O O O O O O O O Si Si Si O O Si Si O O O O Si Si O Si Si O Si O Si O O O O Si O Si Si O O O Si O O O O O Si O O O O O O O Si O Si O Si O O Si Si Si Si O O O Hf O O Hf Hf O O O O O O O O O O O O Hf O O O Hf O Hf O O O O O O Hf O Hf O O Hf Hf Hf O O Hf O O O Hf Hf O O O O Hf O Hf Hf O Hf O Hf O Hf O O Hf Hf O O O Hf O O O Hf O O O O Nd O Dy Dy O Nd O O O Nd O Dy O Nd O Dy", "tags": "01100111000100001100110111110001100100111000001010010110000111100011001111121122222111212221111211212221112211212222112211212122112221122211121211111111111111111111", "positions_angstrom": [[9.02, 7.674, 5.901], [8.896, 8.448, 12.113], [3.329, 7.456, 10.51], [6.569, 7.898, 8.511], [5.704, 0.952, 7.553], [2.313, 0.389, 12.355], [6.521, 5.879, 13.832], [2.547, 1.471, 9.899], [7.184, 9.766, 5.963], [5.627, 4.313, 5.335], [6.888, 3.154, 7.22], [0.609, 2.322, 11.384], [9.786, 10.264, 5.861], [10.114, 6.482, 6.239], [3.222, 9.884, 6.181], [6.782, 3.162, 5.592], [6.394, 3.707, 12.243], [4.976, 8.021, 12.298], [4.653, 4.762, 6.601], [9.652, 3.538, 5.876], [5.689, 6.229, 10.226], [2.033, 8.535, 15.106], [3.261, 10.345, 7.733], [5.732, 2.368, 9.605], [5.582, 4.827, 13.082], [2.027, 7.81, 9.58], [1.868, 9.419, 9.573], [3.059, 7.49, 15.822], [9.175, 4.836, 8.498], [6.327, 1.685, 5.101], [5.993, 0.391, 6.029], [6.83, 10.323, 9.592], [0.548, 6.556, 11.865], [0.166, 2.249, 5.734], [3.303, 5.57, 6.176], [0.753, 4.898, 11.903], [5.41, 5.811, 7.567], [2.508, 6.942, 6.593], [9.549, 6.933, 12.304], [7.693, 2.713, 12.346], [7.63, 8.98, 9.198], [2.224, 7.022, 8.186], [3.272, 8.268, 6.101], [9.987, 6.098, 7.831], [8.67, 9.215, 6.392], [1.891, 0.118, 5.56], [8.283, 8.421, 10.574], [4.352, 3.371, 7.437], [7.771, 1.786, 11.018], [10.084, 5.055, 5.429], [0.534, 0.724, 6.263], [9.788, 4.267, 9.886], [1.067, 7.062, 5.882], [5.386, 0.753, 11.667], [7.536, 1.791, 13.642], [8.748, 9.251, 8.013], [8.274, 3.358, 5.02], [9.363, 3.619, 7.459], [5.638, 2.512, 8.026], [2.993, 2.881, 12.347], [6.373, 1.101, 10.476], [4.376, 5.494, 12.16], [10.284, 3.71, 11.313], [4.597, 10.316, 5.461], [0.81, 0.624, 7.893], [6.348, 6.304, 8.766], [2.173, 1.754, 11.516], [4.635, 6.86, 11.256], [2.168, 0.381, 8.783], [7.698, 5.417, 8.762], [10.102, 9.497, 12.338], [0.785, 7.139, 10.367], [0.826, 5.124, 16.891], [5.806, 1.578, 18.913], [7.187, 9.244, 20.294], [1.953, 0.868, 23.548], [10.393, 7.653, 18.54], [8.551, 6.608, 19.042], [3.702, 7.267, 23.979], [3.702, 10.074, 23.92], [7.201, 10.076, 23.928], [7.204, 2.017, 23.978], [3.703, 4.825, 23.925], [7.188, 4.161, 20.09], [3.344, 5.993, 19.803], [10.412, 6.866, 16.76], [8.943, 4.871, 21.972], [3.586, 0.862, 19.934], [8.952, 7.593, 22.164], [8.952, 0.871, 23.55], [5.451, 10.119, 21.966], [2.211, 0.517, 17.819], [6.144, 9.747, 17.953], [5.386, 10.404, 19.857], [5.616, 6.871, 18.953], [1.953, 6.119, 23.552], [9.619, 4.098, 17.699], [8.741, 0.686, 16.165], [8.942, 10.12, 21.966], [8.963, 9.104, 18.234], [7.2, 4.827, 23.933], [5.452, 4.871, 21.971], [5.454, 0.87, 23.552], [3.894, 8.54, 16.812], [5.292, 4.962, 19.784], [3.86, 8.87, 20.166], [3.702, 2.015, 23.978], [0.203, 3.456, 22.452], [2.752, 10.412, 15.95], [1.938, 4.499, 19.886], [1.95, 4.867, 21.97], [0.324, 0.823, 19.632], [3.704, 8.705, 22.449], [1.953, 2.34, 22.16], [5.453, 7.592, 22.166], [1.95, 10.116, 21.965], [3.594, 7.55, 18.632], [9.081, 4.712, 19.565], [0.2, 10.075, 23.918], [0.204, 7.267, 23.978], [3.769, 3.573, 20.31], [1.03, 0.726, 15.371], [0.203, 8.704, 22.448], [6.582, 2.633, 16.346], [7.203, 3.46, 22.455], [9.071, 10.288, 19.902], [7.204, 7.269, 23.98], [3.703, 3.456, 22.452], [4.28, 9.843, 14.374], [7.138, 1.062, 17.328], [0.204, 2.016, 23.977], [8.951, 6.121, 23.555], [5.455, 2.343, 22.166], [0.14, 3.614, 20.377], [7.165, 7.962, 18.163], [5.454, 6.12, 23.556], [8.953, 2.344, 22.164], [0.202, 4.825, 23.923], [8.466, 1.354, 18.786], [1.957, 10.203, 19.748], [0.578, 5.859, 19.209], [1.953, 7.59, 22.162], [0.082, 8.868, 20.363], [7.202, 8.71, 22.452], [1.781, 8.497, 18.569], [4.943, 4.308, 17.971], [6.843, 7.274, 16.369], [2.604, 6.394, 16.982], [9.567, 0.439, 13.996], [1.78, 6.909, 12.838], [2.891, 8.897, 12.921], [6.027, 8.034, 14.309], [1.236, 4.41, 15.165], [4.895, 1.581, 13.72], [1.904, 3.618, 18.059], [3.929, 1.51, 16.017], [4.732, 4.042, 14.245], [6.2, 4.8, 16.126], [3.982, 6.75, 14.741], [2.564, 4.804, 13.532], [7.816, 8.802, 13.289], [0.048, 1.735, 17.405], [9.071, 3.565, 12.373], [3.855, 2.308, 18.112]]}, "structure_after_r2SCAN": {"cell_angstrom": [10.5, 10.5, 29.0], "elements": "O Si O O O O O O O O O O O Si Si Si O O Si Si O O O O Si Si O Si Si O Si O Si O O O O Si O Si Si O O O Si O O O O O Si O O O O O O O Si O Si O Si O O Si Si Si Si O O O Hf O O Hf Hf O O O O O O O O O O O O Hf O O O Hf O Hf O O O O O O Hf O Hf O O Hf Hf Hf O O Hf O O O Hf Hf O O O O Hf O Hf Hf O Hf O Hf O Hf O O Hf Hf O O O Hf O O O Hf O O O O Nd O Dy Dy O Nd O O O Nd O Dy O Nd O Dy", "tags": "01100111000100001100110111110001100100111000001010010110000111100011001111121122222111212221111211212221112211212222112211212122112221122211121211111111111111111111", "positions_angstrom": [[9.02, 7.674, 5.901], [8.914, 8.48, 12.084], [3.295, 7.481, 10.481], [6.569, 7.898, 8.511], [5.704, 0.952, 7.553], [2.315, 0.472, 12.343], [6.432, 5.975, 13.714], [2.544, 1.493, 9.877], [7.184, 9.766, 5.963], [5.627, 4.313, 5.335], [6.888, 3.154, 7.22], [0.594, 2.355, 11.347], [9.786, 10.264, 5.861], [10.114, 6.482, 6.239], [3.222, 9.884, 6.181], [6.782, 3.162, 5.592], [6.352, 3.735, 12.182], [4.948, 8.057, 12.221], [4.653, 4.762, 6.601], [9.652, 3.538, 5.876], [5.68, 6.232, 10.217], [1.974, 8.653, 14.905], [3.261, 10.345, 7.733], [5.721, 2.371, 9.601], [5.534, 4.872, 12.992], [1.99, 7.818, 9.564], [1.853, 9.43, 9.581], [2.955, 7.611, 15.688], [9.175, 4.836, 8.498], [6.327, 1.685, 5.101], [5.993, 0.391, 6.029], [6.824, 10.324, 9.56], [0.513, 6.577, 11.848], [0.166, 2.249, 5.734], [3.303, 5.57, 6.176], [0.698, 4.918, 11.905], [5.41, 5.811, 7.567], [2.508, 6.942, 6.593], [9.516, 6.948, 12.301], [7.629, 2.715, 12.312], [7.626, 8.982, 9.187], [2.224, 7.022, 8.186], [3.272, 8.268, 6.101], [9.987, 6.098, 7.831], [8.67, 9.215, 6.392], [1.891, 0.118, 5.56], [8.276, 8.425, 10.564], [4.352, 3.371, 7.437], [7.741, 1.78, 10.996], [10.084, 5.055, 5.429], [0.534, 0.724, 6.263], [9.756, 4.27, 9.894], [1.067, 7.062, 5.882], [5.337, 0.721, 11.607], [7.396, 1.773, 13.583], [8.748, 9.251, 8.013], [8.274, 3.358, 5.02], [9.363, 3.619, 7.459], [5.638, 2.512, 8.026], [2.992, 2.936, 12.293], [6.349, 1.084, 10.449], [4.312, 5.52, 12.087], [10.243, 3.721, 11.321], [4.597, 10.316, 5.461], [0.81, 0.624, 7.893], [6.348, 6.304, 8.766], [2.155, 1.808, 11.476], [4.601, 6.883, 11.202], [2.168, 0.381, 8.783], [7.698, 5.417, 8.762], [10.131, 9.506, 12.301], [0.745, 7.143, 10.342], [0.626, 5.284, 16.716], [5.617, 1.789, 18.742], [6.983, 9.441, 20.11], [1.739, 1.092, 23.353], [10.191, 7.818, 18.34], [8.351, 6.77, 18.851], [3.488, 7.491, 23.785], [3.488, 10.298, 23.726], [6.987, 10.3, 23.733], [6.99, 2.242, 23.784], [3.488, 5.049, 23.731], [6.981, 4.35, 19.904], [3.128, 6.161, 19.637], [10.211, 7.033, 16.565], [8.728, 5.096, 21.777], [3.38, 1.054, 19.71], [8.737, 7.817, 21.97], [8.738, 1.095, 23.356], [5.237, 10.344, 21.772], [2.016, 0.684, 17.608], [5.965, 9.952, 17.775], [5.189, 10.607, 19.656], [5.41, 7.053, 18.809], [1.739, 6.343, 23.358], [9.458, 4.225, 17.52], [8.584, 0.816, 16.07], [8.727, 10.344, 21.772], [8.759, 9.267, 18.06], [6.986, 5.051, 23.739], [5.237, 5.095, 21.776], [5.24, 1.094, 23.357], [3.738, 8.683, 16.688], [5.074, 5.135, 19.592], [3.644, 9.072, 19.989], [3.488, 2.239, 23.783], [-0.011, 3.68, 22.258], [2.583, 10.559, 15.77], [1.728, 4.666, 19.697], [1.736, 5.091, 21.775], [0.131, 1.006, 19.408], [3.49, 8.929, 22.255], [1.739, 2.565, 21.966], [5.238, 7.816, 21.972], [1.736, 10.34, 21.77], [3.384, 7.72, 18.495], [8.873, 4.872, 19.365], [-0.014, 10.299, 23.723], [-0.011, 7.491, 23.783], [3.558, 3.75, 20.121], [0.841, 0.855, 15.207], [-0.011, 8.928, 22.254], [6.547, 2.934, 16.224], [6.988, 3.685, 22.26], [8.871, 10.476, 19.702], [6.99, 7.493, 23.786], [3.489, 3.68, 22.257], [4.262, 9.917, 14.246], [6.966, 1.315, 17.16], [-0.01, 2.24, 23.782], [8.737, 6.345, 23.361], [5.241, 2.567, 21.972], [-0.072, 3.806, 20.194], [6.956, 8.147, 18.022], [5.239, 6.344, 23.361], [8.738, 2.568, 21.969], [-0.013, 5.049, 23.729], [8.294, 1.568, 18.621], [1.755, 10.383, 19.54], [0.382, 6.028, 19.002], [1.738, 7.814, 21.968], [-0.121, 9.07, 20.173], [6.988, 8.934, 22.258], [1.576, 8.67, 18.385], [4.706, 4.489, 17.788], [6.673, 7.408, 16.247], [2.406, 6.549, 16.836], [9.39, 0.42, 13.95], [1.765, 6.937, 12.786], [2.864, 8.962, 12.782], [5.965, 8.176, 14.191], [1.1, 4.513, 15.035], [4.787, 1.655, 13.579], [1.698, 3.763, 17.879], [3.808, 1.62, 15.836], [4.673, 4.1, 14.158], [5.944, 5.058, 15.97], [3.936, 6.803, 14.706], [2.516, 4.857, 13.473], [7.836, 8.891, 13.256], [-0.132, 1.899, 17.239], [9.032, 3.53, 12.381], [3.64, 2.481, 17.918]]}, "notes_on_the_results": {"known_limit": "Where our DFT code holds a lanthanide's 4f shell in the core, it uses pslibrary's PAW files with an added f projector. That projector was set by agreement with VASP, so a repeat in VASP isn't wholly independent. "}, "run_times": ["melt and quench of 2 cells with the learned potential PET-MAD, 64 runs (164 atoms): 3,372 to 6,911 s each on 4 vCPUs (AMD EPYC).", "r²SCAN relaxation in our DFT code, 128 runs (164 atoms): 130 to 1,704 s each on 16 vCPUs (AMD EPYC, Intel Xeon).", "HSE06 single point in our DFT code, 4 runs (164 atoms): 450 to 790 s each on 16 vCPUs (AMD EPYC)."]}